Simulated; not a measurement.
{"formula": "NaCaIrH6", "space_group": "F-43m", "property": "elastic stiffness", "method": {"name": "r²SCAN, from the stresses under strains of about 1% with the atoms relaxed, at 0 K", "program": "dft", "known_error": "In our tests of r²SCAN on semiconductors and insulators without moments, the bulk modulus was typically 6% from the measured one (167 crystals), and the shear modulus 4%, mostly too high (57)."}, "notes": ["The constants are the independent ones, in Voigt's notation.", "The first three moduli are a polycrystal's, as Hill's means of Reuss's and Voigt's bounds, and they give the sound speeds and the Debye temperature. The hydrostatic bulk modulus is a single crystal's, in the limit of zero pressure. The minimum conductivity is Cahill's estimate of what vibrations alone would carry in the same solid fully disordered, at high temperature, and isn't the crystal's.", "An elastically stable crystal can still have unstable vibrations.", "The values leave out spin–orbit coupling.", "The remaining notes are on the crystal's structure and ground state.", "The gap in r²SCAN is typically 20 to 30% too narrow, by our tests.", "With spin–orbit coupling a gap in r²SCAN is usually too narrow, so it needn't be nearer the real one than the gap without."], "values": {"bulk_modulus_GPa": 47.1, "shear_modulus_GPa": 32.4, "young_modulus_GPa": 79.0, "poisson_ratio": 0.22, "elastically_stable": true, "elastic_constants_GPa": {"C11": 89.2, "C12": 26.1, "C44": 33.0}, "density_g_per_cm3": 4.7, "hydrostatic_bulk_modulus_GPa": 47.1, "bulk_modulus_bounds_GPa": [47.1, 47.1], "shear_modulus_bounds_GPa": [32.3, 32.4], "universal_anisotropy_index": 0.01, "bulk_over_shear_modulus": 1.45, "young_moduli_along_x_y_z_GPa": [77.4, 77.4, 77.4], "linear_compressibilities_along_x_y_z_per_TPa": [7.07, 7.07, 7.07], "longitudinal_sound_speed_km_per_s": 4.38, "transverse_sound_speed_km_per_s": 2.63, "mean_sound_speed_km_per_s": 2.9, "debye_temperature_K": 398, "minimum_lattice_thermal_conductivity_W_per_m_K": 1.1}, "structure": {"cell": {"a": 7.175}, "sites": [["Na", "4a", 0, 0, 0], ["Ca", "4b", 0.5, 0.5, 0.5], ["Ir", "4c", 0.25, 0.25, 0.25], ["H", "24g", 0.0177, 0.25, 0.25]], "relaxed_in": "r²SCAN", "starting_structure": "a calculated one from the Materials Project"}, "ground_state": {"method": "r²SCAN", "program": "dft", "energy_above_hull_meV_per_atom": 0, "magnetic_order": "none"}, "run_times": {"this_property": ["r²SCAN relaxation in a fixed cell for the elastic constants, 3 runs (9 atoms, 6×6×6 k-mesh): from 5 s (1 step) to 10 s (5 steps) on 4 vCPUs, summing to 24 s."]}}